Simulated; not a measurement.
{"series": "Hf(N(CH3)2)3(Cp)* → Hf(N(CH3)2)2(Cp)* + N(CH3)2* (Cp is cyclopentadienyl, C5H5), on the clean faces of conductors", "what_changes": "the face", "about": "These values are gathered from the members' own records, and the series may have further members that aren't given here. A pair of members is compared in the methods that have both. The methods disagree on it if two put it in opposite orders, each by more than any stated margin, and it's otherwise too close to tell if one is within that margin. Signs are counted likewise. A percentage is null where the mean size is within the margin. Agreement between methods doesn't show that they're right.", "quantities": [{"quantity": "the reaction's energy, in eV", "methods_and_checks": ["Plane-wave PAW DFT. rev-vdW-DF2 made the structures and vibrations, from starts that learned potentials proposed, and r²SCAN+rVV10, optB88-vdW and RPBE are single points on those structures. optB88-vdW is close kin to rev-vdW-DF2, so their agreement shows little, and RPBE has no dispersion, so it binds large fragments too weakly. A star marks what is adsorbed. Each fragment is alone in its cell on a clean face, where a film that grows is crowded and rough. Energies are electronic, with no zero-point energy unless they say so. Against 9 binding energies of H, O and small molecules on Ru, Rh and Ir, derived from measurements, the mean absolute error was 0.33 eV (29% of the mean size) in rev-vdW-DF2, 0.49 (43%) in r²SCAN+rVV10, 0.33 (29%) in optB88-vdW and 0.29 (25%) in RPBE. In rev-vdW-DF2, all of them were too strong. RPBE's error is mostly that of NH₃ and two alkanes, which it binds too weakly or not at all. In rev-vdW-DF2, 7 differences between them of over 0.2 eV (0.61 on average) were 25% off, and 100% had the right sign. So rev-vdW-DF2 missed our pass mark (0.2 eV and 25%, with differences under 50% off and 85% right in sign). Trends between faces are barely tested. No measured case had a halogen, a precursor or a large ligand, or was on Mo or a compound. In all 26 whole reactions that were checked against tabulated enthalpies (of metal halides, carbonyls and RuO₄), all four methods put the way from the gaseous precursor to the film too far uphill, by a mean 1.6 to 1.9 eV a molecule (47% to 57% of the mean size). Their spread doesn't show this error, and how it's shared among the steps is unknown."], "members": [{"member": "HfN(100)", "rev-vdW-DF2": -0.96, "r²SCAN+rVV10": -1.02, "optB88-vdW": -0.97, "RPBE": -1.52}, {"member": "HfSi(210)", "note": "Hf(N(CH3)2)3(Cp)* is taken as it lands from the gas, with no full bond from its Hf to the slab. A form with one may be much lower, and may be the one in which it lands on another face.", "rev-vdW-DF2": -1.54, "r²SCAN+rVV10": -1.56, "optB88-vdW": -1.45, "RPBE": -1.14}], "agreement": {"margin": 0.05, "all methods but RPBE": {"on_each_member's_sign": {"agree": 2, "disagree": 0}, "on_each_pair's_order": {"agree": 1, "disagree": 0}}, "all methods": {"on_each_member's_sign": {"agree": 2, "disagree": 0}, "on_each_pair's_order": {"agree": 0, "disagree": 1}}, "r²SCAN+rVV10 against rev-vdW-DF2": {"on_each_member's_sign": {"agree": 2, "disagree": 0}, "on_each_pair's_order": {"agree": 1, "disagree": 0}, "mean_difference": -0.04, "mean_absolute_difference_as_percent_of_the_mean_size": 3.2, "mean_absolute_difference_in_changes_between_members_as_percent_of_their_mean_size": 6.9}, "optB88-vdW against rev-vdW-DF2": {"on_each_member's_sign": {"agree": 2, "disagree": 0}, "on_each_pair's_order": {"agree": 1, "disagree": 0}, "mean_difference": 0.04, "mean_absolute_difference_as_percent_of_the_mean_size": 4.0, "mean_absolute_difference_in_changes_between_members_as_percent_of_their_mean_size": 17.2}, "RPBE against rev-vdW-DF2": {"on_each_member's_sign": {"agree": 2, "disagree": 0}, "on_each_pair's_order": {"agree": 0, "disagree": 1}, "mean_difference": -0.08, "mean_absolute_difference_as_percent_of_the_mean_size": 38.4, "mean_absolute_difference_in_changes_between_members_as_percent_of_their_mean_size": 165.5}}}, {"quantity": "the barrier, as the rise from the reactants to the highest of them, the top and the products, in eV", "methods_and_checks": ["Plane-wave PAW DFT. rev-vdW-DF2 made the structures and vibrations, from starts that learned potentials proposed, and r²SCAN+rVV10, optB88-vdW and RPBE are single points on those structures. optB88-vdW is close kin to rev-vdW-DF2, so their agreement shows little, and RPBE has no dispersion, so it binds large fragments too weakly. A star marks what is adsorbed. Each fragment is alone in its cell on a clean face, where a film that grows is crowded and rough. Energies are electronic, with no zero-point energy unless they say so. Against 15 barriers of small molecules on Ru, Rh, Ir and NiAl, derived from measurements (three are those of functionals that match molecular beams, one of them RPBE), the mean absolute error was 0.41 eV (46% of the mean size) in rev-vdW-DF2, 0.50 (55%) in r²SCAN+rVV10, 0.35 (39%) in optB88-vdW and 0.16 (18%) in RPBE. On average rev-vdW-DF2 put the 7 from the gas 0.56 eV (77%) too low, the 5 splittings on the surface 0.29 eV (31%) too low and the 3 recombinations 0.28 eV (22%) too high. In rev-vdW-DF2, 29 differences between them of over 0.2 eV (0.87 on average) were 58% off, and 86% had the right sign. So rev-vdW-DF2 missed our pass mark (0.2 eV and 25%, with differences under 50% off and 85% right in sign). RPBE met it. Trends between faces are barely tested. No measured case had a halogen, a precursor or a large ligand, or was on Mo or a silicide. In all 26 whole reactions that were checked against tabulated enthalpies (of metal halides, carbonyls and RuO₄), all four methods put the way from the gaseous precursor to the film too far uphill, by a mean 1.6 to 1.9 eV a molecule (47% to 57% of the mean size). Their spread doesn't show this error, and how it's shared among the steps is unknown."], "members": [{"member": "HfN(100)", "note": "On the lowest proposed path DFT couldn't converge this step's saddle, so the barrier is only an estimate, which may be too high or too low.", "rev-vdW-DF2": 0.02, "r²SCAN+rVV10": 0.0, "optB88-vdW": 0.01, "RPBE": 0.01}, {"member": "HfSi(210)", "note": "Hf(N(CH3)2)3(Cp)* is taken as it lands from the gas, with no full bond from its Hf to the slab. A form with one may be much lower, and may be the one in which it lands on another face.", "rev-vdW-DF2": 0.35, "r²SCAN+rVV10": 0.35, "optB88-vdW": 0.37, "RPBE": 0.63}], "agreement": {"margin": 0.05, "all methods but RPBE": {"on_each_member's_sign": {"agree": 1, "disagree": 0, "too_close_to_tell": 1}, "on_each_pair's_order": {"agree": 1, "disagree": 0}}, "all methods": {"on_each_member's_sign": {"agree": 1, "disagree": 0, "too_close_to_tell": 1}, "on_each_pair's_order": {"agree": 1, "disagree": 0}}, "r²SCAN+rVV10 against rev-vdW-DF2": {"on_each_member's_sign": {"agree": 1, "disagree": 0, "too_close_to_tell": 1}, "on_each_pair's_order": {"agree": 1, "disagree": 0}, "mean_difference": -0.01, "mean_absolute_difference_as_percent_of_the_mean_size": 5.4, "mean_absolute_difference_in_changes_between_members_as_percent_of_their_mean_size": 6.1}, "optB88-vdW against rev-vdW-DF2": {"on_each_member's_sign": {"agree": 1, "disagree": 0, "too_close_to_tell": 1}, "on_each_pair's_order": {"agree": 1, "disagree": 0}, "mean_difference": 0.005, "mean_absolute_difference_as_percent_of_the_mean_size": 8.1, "mean_absolute_difference_in_changes_between_members_as_percent_of_their_mean_size": 9.1}, "RPBE against rev-vdW-DF2": {"on_each_member's_sign": {"agree": 1, "disagree": 0, "too_close_to_tell": 1}, "on_each_pair's_order": {"agree": 1, "disagree": 0}, "mean_difference": 0.135, "mean_absolute_difference_as_percent_of_the_mean_size": 78.4, "mean_absolute_difference_in_changes_between_members_as_percent_of_their_mean_size": 87.9}}}]}